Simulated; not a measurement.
{"formula": "Sc4MgZn", "space_group": "P4/mmm", "property": "plasma frequency and Fermi velocity", "method": {"name": "r²SCAN", "program": "The DFT code and BoltzTraP2 26.3.1", "known_error": "In our tests on 28 metals, its plasma frequencies missed the measured ones by 13% in the median and were mostly too high, most of all in the magnets Fe and FeSn, at 1.7 and 2.6 times the measured."}, "notes": ["BoltzTraP2 interpolated the bands from 570 irreducible k-points. The sums over the Fermi surface are at 300 K, without spin–orbit coupling. The plasma frequency is Drude's, unscreened. All electrons are taken to have one mean free path λ, which isn't calculated. Correlations that make electrons heavier are left out.", "These are the figures of the magnetic order that is given, and can change much with that order.", "The remaining notes are on the crystal's structure and ground state.", "r²SCAN can give a metal moments that are too large, or that the real one lacks, and can choose the wrong order."], "caution": "The crystal's structure or ground state is in some doubt; see the notes after the results.", "structure": {"cell": {"a": 3.308, "c": 12.307}, "sites": [["Sc", "2g", 0, 0, 0.3614], ["Sc", "2h", 0.5, 0.5, 0.1794], ["Mg", "1a", 0, 0, 0], ["Zn", "1d", 0.5, 0.5, 0.5]], "relaxed_in": "r²SCAN", "starting_structure": "a calculated one from the Alexandria database"}, "values": {"plasma_frequency_eV": 2.42, "rms_fermi_velocity_1e5_m_per_s": 2.78, "resistivity_times_mean_free_path_1e-16_ohm_m2": 26.0, "lowest_plasma_frequency_eV": 1.1, "highest_plasma_frequency_eV": 2.86, "resistivity_times_mean_free_path_along_best_axis_1e-16_ohm_m2": 18.9, "resistivity_times_mean_free_path_along_worst_axis_1e-16_ohm_m2": 107}, "ground_state": {"method": "r²SCAN", "program": "dft", "energy_above_hull_meV_per_atom": 26, "magnetic_order": "antiferromagnetic", "kind_of_order_is_decided_in_this_method": false}, "notes_on_the_results": {"notes": ["The plasma frequency is 2.86 eV in the ab plane and 1.10 along c, with a root mean square of 2.42. On their own k-mesh, these sums have 0.65 states per eV and atom at the Fermi level.", "The resistivity times λ is 18.9 × 10⁻¹⁶ Ω m² in the ab plane and 107 along c, with a harmonic mean of 26.0.", "The remaining notes are on the crystal's structure and ground state.", "The magnetic order is undecided, since the lowest states are too close to rank with confidence."]}, "run_times": {"this_property": ["r²SCAN single point with band energies, 7 runs (12 atoms, 338 k-points, spin-polarised): from 20 s (bands at 49 k-points) to 61 s (bands at 320 k-points) on 16 vCPUs, summing to 4.9 min.", "BoltzTraP2, band interpolation and Boltzmann transport, 4 runs (12 atoms, 24 bands): from 5 s (100 irreducible k-points) to 9 s (570 irreducible k-points) on 4 vCPUs (AMD EPYC), summing to 26 s.", "Together these used 80 vCPU-minutes."]}}